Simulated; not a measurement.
{"formula": "Mg5CuAu6", "space_group": "Immm", "property": "Bader charges", "method": {"name": "r²SCAN, with Bader's analysis of the density", "program": "our DFT code", "known_error": "In our tests on over 100 crystals, our DFT code's and VASP's mean charges of an element differed by 0.01 e in the median, and by about 0.3 e at most, in perchlorates, where our DFT code's match a calculation with all the electrons."}, "notes": ["Sites are numbered by element in the order of the structure's list, and are given only where an element's atoms differ by 0.05 e or more.", "A Bader charge is not an oxidation state: in a salt it's usually smaller, and in an alloy it also counts how the atoms share the space.", "Our own script averages the atoms' charges, and gives any maximum of the density on a bond between two like atoms of a non-metal or metalloid to those atoms.", "Electrons between the atoms, as in an electride, count as an atom's unless the density has a maximum there.", "The values leave out spin–orbit coupling."], "values": {"mean_charges_e": {"Mg": 1.62, "Cu": 0.28, "Au": -1.4}, "charges_of_unlike_sites_e": {"Au1": -1.24, "Au2": -1.48}, "mean_basin_volumes_Å3": {"Mg": 5.6, "Cu": 12.2, "Au": 27.1}}, "structure": {"cell": {"a": 4.576, "b": 6.473, "c": 13.708}, "sites": [["Mg", "2a", 0, 0, 0], ["Mg", "4i", 0, 0, 0.329], ["Mg", "4j", 0.5, 0, 0.1659], ["Cu", "2d", 0.5, 0, 0.5], ["Au", "4h", 0, 0.2381, 0.5], ["Au", "8l", 0, 0.2571, 0.1613]], "relaxed_in": "r²SCAN", "starting_structure": "a calculated one from the Alexandria database"}, "ground_state": {"method": "r²SCAN", "program": "our DFT code", "energy_above_hull_meV_per_atom": 12, "magnetic_order": "none"}, "run_times": {"this_property": ["Our DFT code, r²SCAN single point with Bader charges (12 atoms, 480 k-points): 16 s on 16 vCPUs (AMD EPYC)."]}}